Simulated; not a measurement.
{"formula": "Ag3NbTe2Se2", "space_group": "Cmm2", "property": "large polarons", "method": {"name": "r²SCAN+rVV10, by Fröhlich's model and Feynman's solution of it, from the band masses, the Born charges and the vibrations at Γ, with the response to a field in r²SCAN", "program": "dft", "known_error": "In our tests on six simple semiconductors and halides, the electrons' coupling lay within 20% of the value that follows from measurements in five (listed by Devreese, arXiv:cond-mat/0004497) and was half of it in CuCl (whose measured phonon we took from memory), and holes, edges of d or f bands and compounds of Pb, Bi or Po weren't tested."}, "notes": ["Spin–orbit coupling is left out. Where an edge is made of the levels of Te or Se, other than s levels, it can change that carrier's mass severalfold, and the other values change with the mass.", "Masses are in electron masses, at the polar phonons' energy from each band edge, and α is the Fröhlich coupling. The model leaves out short-range forces, which can trap a carrier whatever its α.", "Here k is in the reciprocal vectors of the cell that is given.", "The remaining notes are on the crystal's structure and ground state.", "r²SCAN+rVV10 puts Cu's and Ag's filled d levels too high, so such a compound's gap is typically 0.6 to 1.1 eV too narrow, and can close."], "caution": "Some of these results are doubtful; see the notes after them.", "values": {"electron_frohlich_coupling": 0.296, "electron_polaron_binding_meV": 5.5, "electron_polaron_mass_m_e": 1.1, "hole_frohlich_coupling": 0.202, "hole_polaron_binding_meV": 3.7, "hole_polaron_mass_m_e": 0.5, "mean_longitudinal_polar_phonon_meV": 18}, "structure": {"cell": {"a": 8.57, "b": 9.068, "c": 6.213}, "sites": [["Ag", "2a", 0, 0, 0], ["Ag", "4c", 0.25, 0.25, 0.4936], ["Nb", "2a", 0, 0, 0.499], ["Te", "4d", 0.2607, 0, 0.2481], ["Se", "4e", 0, 0.2218, 0.7291]], "relaxed_in": "r²SCAN+rVV10", "starting_structure": "a calculated one, made by putting other elements into a structure from the Materials Project or the Crystallography Open Database and relaxing it with the learned potential PET-OMat"}, "ground_state": {"method": "r²SCAN+rVV10", "program": "dft", "energy_above_hull_meV_per_atom": 75, "magnetic_order": "none"}, "notes_on_the_results": {"notes": ["ε∞ is 6.40 and ε₀ is 6.83, and 1/ε∞ − 1/ε₀, as a mean over directions, is 0.0100. The longitudinal polar modes that screen most lie between 11 and 35 meV. One mean stands for them only roughly.", "Electrons, at the zone-boundary point k = (0, 0, 0.5): the conductivity mass is 1.0, and α uses ⟨√m⟩² = 1.1. Summed over the polar modes, α is 0.30, and with a mean phonon of 18 meV the length √(ħ/2mω) is 13.7 Å. The polaron is bound by 5.5 meV, and its mass is 1.1. Another valley at a point near k = (0.5, 0.5, 0), 0.05 eV further from the gap, is left out.", "Holes, at the zone-boundary point k = (0, 1, 0.5): the conductivity mass is 0.48, and α uses ⟨√m⟩² = 0.50. Summed over the polar modes, α is 0.20, and with a mean phonon of 18 meV the length √(ħ/2mω) is 20.2 Å. The polaron is bound by 3.7 meV, and its mass is 0.50.", "With so narrow a calculated gap, ε∞ and a light band's mass can be far off, and the polarons' values with them."]}, "run_times": {"this_property": ["r²SCAN+rVV10 finite-difference Γ-point phonons with their ground state (8 atoms, 72 k-points): 57 s on 16 vCPUs (AMD EPYC).", "r²SCAN DFPT permittivity and Born charges with their ground state (8 atoms, 72 k-points, further k-points of its own for the field's response): 80 s on 4 vCPUs (Intel Xeon Platinum 8488C).", "r²SCAN+rVV10 single point with band energies, 6 runs (8 atoms, 36 k-points): from 10 s (bands at 6 k-points) to 26 s (bands at 56 k-points) on 4 vCPUs (AMD EPYC), summing to 1.8 min.", "Together these used 28 vCPU-minutes."]}}